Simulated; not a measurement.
{"formula": "K2ThF6", "space_group": "Immm", "property": "spin–orbit splittings at the band edges", "method": {"name": "r²SCAN with spin–orbit coupling", "program": "dft", "known_error": "In our tests on 11 semiconductors with no atom heavier than tellurium, r²SCAN's split-off energies were typically 5% under the measured ones (in Carrier and Wei, arXiv:cond-mat/0403409), while its gaps are usually too narrow, and its spin splittings have had only one test against measurement (Sakano et al., arXiv:1205.3005)."}, "notes": ["The bands, and so the gap, were made self-consistent with spin–orbit coupling, with no atom moved.", "The crystal has an inversion, which with time reversal keeps every level twofold, so no band's spins are split.", "Coordinates of k are in the reciprocal axes of the conventional cell.", "The remaining notes are on the crystal's structure and ground state.", "The gap of a halide in r²SCAN is typically 25 to 35% too narrow, by our tests.", "With spin–orbit coupling a gap in r²SCAN is usually too narrow, so it needn't be nearer the real one than the gap without."], "values": {"r²SCAN_gap_without_the_coupling_eV": 7.45, "r²SCAN_gap_with_the_coupling_eV": 7.32, "valence_top_at": "near k = (0, 0.39, 0)", "conduction_bottom_at": "zone-boundary point k = (0.5, 0.5, 0)", "valence_spin_splitting_meV": 0, "valence_spin_splitting_coefficient_α_eV_Å": 0, "conduction_spin_splitting_meV": 0, "conduction_spin_splitting_coefficient_α_eV_Å": 0}, "structure": {"cell": {"a": 4.157, "b": 6.093, "c": 12.508}, "sites": [["K", "4i", 0, 0, 0.3298], ["Th", "2a", 0, 0, 0], ["F", "4h", 0, 0.2934, 0.5], ["F", "8l", 0, 0.2275, 0.1435]], "relaxed_in": "r²SCAN", "starting_structure": "a calculated one from the Alexandria database"}, "ground_state": {"method": "r²SCAN", "program": "dft", "energy_above_hull_meV_per_atom": 19, "magnetic_order": "none"}, "notes_on_the_results": {"notes": ["Without the coupling, neither edge is a threefold level that lies clear of the other bands, so no split-off energy is given.", "The remaining notes are on the crystal's structure and ground state.", "The crystal lies 19 meV per atom above another structure of this formula, one from the Materials Project in space group P-62m."]}, "run_times": {"this_property": ["r²SCAN+SOC single point with band energies (9 atoms, 72 k-points, with a search for the band edges over many further k-points): 9 s on 16 vCPUs (Intel Xeon)."]}}